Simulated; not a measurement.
{"formula": "Li2FeGaO4", "space_group": "P2/m", "property": "refractive index and optical absorption", "method": {"name": "r²SCAN+U by independent particles, moved to HSE06's gap, without excitons, local fields, phonons or spin–orbit coupling", "program": "dft", "known_error": "We have no test on magnets, and in our tests on 54 other crystals with direct gaps over 1.2 eV, it missed the refractive index measured below the gap by 3% on average."}, "notes": ["In a magnet one shift for all transitions is crude, and those within an ion's own shell, which colour many such crystals, are missing.", "The onsets share the error of HSE06's gap. In our tests on 44 magnetic insulators of 3d metals, HSE06 missed the measured gap, mostly an edge of absorption, by 0.7 eV on average, and was usually too wide.", "The remaining notes are on the crystal's structure and ground state.", "In our tests on oxides, the gap in r²SCAN with a U missed measured ones by 0.5 eV on average, and was about as often too wide as too narrow.", "r²SCAN+U can choose the wrong magnetic order, or give one to a crystal that really has none."], "structure": {"cell": {"a": 5.092, "b": 2.929, "c": 5.11, "beta": 109.51}, "sites": [["Li", "1a", 0, 0, 0], ["Li", "1e", 0.5, 0.5, 0], ["Fe", "1f", 0, 0.5, 0.5], ["Ga", "1g", 0.5, 0, 0.5], ["O", "2m", 0.2475, 0, 0.7286], ["O", "2n", 0.2626, 0.5, 0.2743]], "relaxed_in": "r²SCAN+U (U = 2.5 eV on Fe)", "starting_structure": "a calculated one, made by putting other elements into a structure from the Materials Project or the Crystallography Open Database and relaxing it with the learned potential PET-OMat"}, "values": {"refractive_index_at_long_wavelengths": 1.96, "electronic_permittivity": 3.83, "refractive_index_at_589_nm": 2.01, "refractive_index_at_589_nm_by_polarisation": {"perpendicular to the ab plane": 1.92, "along a": 2.05, "along b": 2.06}, "birefringence_at_long_wavelengths": 0.121, "birefringence_at_589_nm": 0.142, "abbe_number": 24, "onset_of_direct_absorption_at_1_per_μm_eV": 3.82, "onset_above_band_gap_eV": 0.72, "onset_of_direct_absorption_at_10_per_μm_eV": 4.61, "direct_absorption_at_589_nm_per_μm": 0, "efficiency_of_an_ideal_solar_cell_0.5_μm_thick_by_direct_absorption_percent": 0.7}, "ground_state": {"method": "r²SCAN+U", "program": "dft", "energy_above_hull_meV_per_atom": 39, "magnetic_order": "antiferromagnetic"}, "notes_on_the_results": {"notes": ["Every transition is moved up by 0.99 eV, which makes the least direct gap 3.09 eV, as in HSE06. That is also its band gap.", "The transition across r²SCAN+U's least direct gap is forbidden or nearly so: its Kane energy 2|p|²/m is under 0.01 eV. No transition at that point up to 3.0 eV higher has a mean Kane energy of 1 eV.", "Direct absorption that is under 1 per μm, but can still matter in a thick piece, begins at the least direct gap of 3.09 eV.", "Some polarisation reaches 1 per μm at 3.62 eV, and at 3.94 eV all of them do, a spread of 0.33 eV. The first polarisation lies at 49° from c and the last at 4° from c, 53° apart. In between, the strongest absorption falls back to 1.0 per μm, at 3.76 eV.", "Up to 10 eV, the mean ε₂, smoothed by 0.1 eV, has peaks of 3.0 at 5.1 eV, 3.7 at 6.1 eV and 3.1 at 7.0 eV.", "Sunlight (AM1.5G) offers 1.4 mA/cm² above the band gap of 3.09 eV, of which a film 500 nm thick on a mirror, with no reflection at its front, absorbs 0.3. With only the radiative loss of a perfect absorber with that gap, a film's efficiency would be 0.7%."]}, "run_times": {"this_property": ["HSE06 single point (16 atoms, 48 k-points, spin-polarised): 20 s on 16 vCPUs (Intel Xeon).", "r²SCAN+U single point with independent-particle optics (16 atoms, 280 k-points, 140-point k-mesh for the optics, 107 bands, k·p interpolation between the k-points, spin-polarised): 50 s on 16 vCPUs (Intel Xeon).", "r²SCAN+U single point with independent-particle optics (16 atoms, 280 k-points, 1 k-point for the optics, 31 empty bands, spin-polarised): 27 s on 16 vCPUs (Intel Xeon).", "Together these used 26 vCPU-minutes."]}}